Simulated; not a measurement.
{"material": "amorphous SiO₂/largely crystalline HfO₂ with an oxide layer of 75% Ga and 25% Tl", "family": "dipole layers between amorphous silica and largely crystalline hafnia", "design": {"dopant": "Tl", "codopant": "Ga", "share": 75}, "added_cations_1e14_per_cm2": {"Ga": 5.44, "Tl": 1.81}, "method": "Learned potentials made this structure. NEP89 quenched the two films, and PET-MAD relaxed them, and then, with every mass set to 25 u, melted the middle of the stack at 5000 K, held it at 3200 K for 4.5 ps, cooled it to 1400 K in 9 ps and then to 100 K, and relaxed it. r²SCAN at 500 eV (PAW, Γ point, dipole correction) then relaxed it for up to 12 steps, towards 0.12 eV/Å. Atoms tagged 0 stayed where the potentials put them, and those tagged 2 moved as one body. The undoped stacks' and crystalline oxides' values were calculated beforehand in the DFT code, with the same PAW files. A threshold shift is the vacuum step of a blank, which is the same stack with a layer of HfO₂, less this stack's.", "check_against_measurements": "This method missed its check: for six elements, differences between mean shifts were 0.32 V off, where 0.25 was allowed and predicting no change gives 0.44. That supports a large change's direction, and not its size. The other quantities are unchecked. No measured shift was compared for Ga. No measured shift was compared for Tl.", "limits": "There is no silicon channel, gate metal or fixed charge, and the layer was put at the interface by hand. The potentials have no explicit long-range electrostatics. PET-MAD's energies favour large dipoles more than r²SCAN's do, so it probably exaggerates differences between layers. The slab's free faces can set its gap. The melt's height is fixed by an assumed volume for each oxide, which the added thickness mostly repeats.", "note": "This is one small glass. Its step scatters from glass to glass by 0.6 to 1.2 V, depending on the layer, so only the mean of many is a prediction. A state's shares are as the DFT code divides it among the atoms, and another division would give other shares.", "zero_of_the_shifts": "The blank only adds HfO₂ to HfO₂, which should shift nothing, yet its vacuum step lies 0.26 ± 0.05 V from that of the stack with no layer, for an unknown cause. So the zero of these shifts is unsure by about that much, and those from the blank were mostly more negative than the measured ones.", "threshold_shift_of_all_cells_V": {"mean": -0.435, "standard_error": 0.077, "cells": 125, "mean_from_the_stack_with_no_layer": -0.174}, "r2SCAN": {"vacuum_step_hafnia_less_silica_eV": -2.301, "slab_gap_eV": 3.499, "highest_filled_state_shares": {"O": 0.94, "Si": 0.01, "Hf": 0.03, "Ga": 0.02, "Tl": 0.01}, "lowest_empty_state_shares": {"O": 0.42, "Si": 0.0, "Hf": 0.55, "Ga": 0.03, "Tl": 0.0}, "threshold_shift_V": 0.657, "largest_force_left_eV_per_angstrom": 0.073, "dopants": {"Ga": {"effective_coordination_number": 4.21, "oxygen_bond_angstrom": 1.9, "share_of_its_oxygens_on_Si": 0.1, "share_of_its_oxygens_on_Hf": 0.95}, "Tl": {"effective_coordination_number": 5.6, "oxygen_bond_angstrom": 2.917, "share_of_its_oxygens_on_Si": 0.38, "share_of_its_oxygens_on_Hf": 0.69}}, "Si_O_Si_bridges": 46, "oxygens_on_one_Si": 4, "O_O_bonds": 0}, "structure_from_the_learned_potentials": {"cell_angstrom": [10.5, 10.5, 29.0], "elements": "O O O O O O Si Si Si O O O Si O Si Si Si Si O O O O O Si O O O Si O O Si O O O Si O O O Si O O Si O O O O O Si Si O Si O O O O O Si O O Si O Si O Si Si Si O O Si O O O O Hf Hf O Hf Hf O O Hf O O O Hf O O O O O O O Hf O Hf O O O O O Hf Hf O O O Hf Hf Hf O Hf O Hf O O O Hf O Hf O O O O O Hf O O O O O Hf O O Hf O Hf O O O Hf O O Hf Hf O O O Ga O O O Ga O Ga O O Ga Tl Tl Ga Ga O O", "tags": "110011000000110100011000011101011011011011000001000010111000010101010111122221121222212121222121212221222112111121121212212111122212111111112212111111111111111111", "positions_angstrom": [[2.817, 4.628, 13.755], [3.238, 5.385, 10.965], [2.245, 6.961, 6.155], [9.739, 0.756, 5.368], [0.714, 1.264, 11.23], [7.464, 10.039, 9.993], [4.377, 3.445, 6.936], [8.325, 4.834, 6.717], [2.793, 5.748, 7.083], [3.972, 4.904, 6.304], [1.731, 2.239, 9.006], [9.006, 8.667, 5.696], [5.27, 10.497, 12.259], [4.385, 9.245, 12.727], [6.05, 4.673, 8.944], [8.067, 0.166, 11.389], [5.438, 9.182, 6.773], [8.047, 7.608, 6.493], [8.058, 1.578, 7.139], [2.457, 3.027, 11.576], [3.559, 7.896, 10.663], [2.16, 9.079, 7.906], [0.265, 2.458, 6.945], [9.608, 6.411, 8.728], [4.755, 3.789, 8.497], [6.871, 3.873, 10.154], [2.848, 7.247, 13.148], [0.518, 10.183, 11.403], [3.973, 8.956, 6.097], [8.743, 4.275, 11.983], [6.451, 1.424, 7.017], [8.235, 1.755, 11.064], [4.762, 3.87, 12.399], [10.213, 9.863, 7.575], [10.041, 4.989, 11.324], [0.25, 3.816, 10.432], [1.187, 9.284, 5.498], [5.468, 6.038, 9.662], [5.372, 2.743, 13.387], [9.506, 5.06, 7.829], [9.427, 6.082, 10.276], [3.22, 4.306, 12.193], [5.422, 9.258, 8.416], [1.712, 4.614, 7.555], [3.032, 2.526, 6.823], [6.487, 8.022, 6.366], [5.645, 2.652, 6.305], [3.883, 6.467, 9.93], [9.346, 2.083, 6.279], [3.34, 6.514, 8.396], [2.411, 8.58, 6.37], [6.914, 4.845, 7.564], [6.888, 10.33, 12.488], [8.411, 7.38, 8.102], [0.509, 9.467, 9.987], [9.466, 10.033, 11.932], [1.298, 2.593, 10.544], [0.404, 7.352, 8.499], [8.251, 6.157, 5.78], [1.647, 2.975, 7.577], [6.047, 0.08, 6.213], [3.059, 8.455, 12.156], [5.942, 1.275, 8.55], [7.639, 3.22, 11.466], [10.173, 9.781, 5.954], [5.976, 10.404, 9.412], [8.738, 3.546, 5.795], [5.008, 0.177, 10.67], [0.667, 8.96, 8.519], [6.898, 2.86, 12.884], [1.776, 9.494, 12.167], [4.765, 1.274, 13.087], [3.891, 3.439, 17.171], [2.01, 4.498, 22.099], [9.007, 4.492, 22.105], [0.258, 0.356, 21.808], [0.264, 7.081, 23.201], [6.8, 2.033, 19.586], [5.703, 4.238, 19.934], [7.261, 5.607, 21.821], [10.465, 7.964, 19.442], [7.261, 0.358, 21.814], [5.513, 5.938, 23.632], [0.243, 3.078, 21.617], [3.76, 1.828, 23.2], [9.076, 4.505, 20.007], [2.008, 0.688, 23.618], [8.736, 9.76, 16.024], [5.507, 3.126, 23.585], [1.893, 10.113, 19.871], [2.018, 8.381, 23.564], [3.777, 8.33, 21.612], [0.255, 1.83, 23.2], [0.104, 4.878, 15.008], [3.768, 7.083, 23.2], [8.936, 1.937, 19.285], [9.014, 8.378, 23.578], [10.343, 0.382, 17.626], [2.014, 5.941, 23.624], [2.002, 3.128, 23.567], [5.514, 9.743, 22.096], [7.362, 5.516, 19.434], [9.01, 0.683, 23.625], [3.763, 0.358, 21.806], [5.518, 8.38, 23.575], [7.176, 8.811, 19.335], [6.691, 6.758, 16.236], [5.513, 4.492, 22.108], [1.778, 7.067, 19.505], [3.785, 10.48, 18.95], [4.748, 1.778, 19.516], [9.453, 4.779, 16.48], [5.505, 0.683, 23.623], [9.256, 9.608, 19.954], [2.046, 4.412, 20.072], [7.258, 1.829, 23.207], [3.972, 0.708, 17.153], [9.009, 9.742, 22.098], [0.269, 7.802, 17.51], [9.016, 5.936, 23.629], [3.768, 3.079, 21.619], [5.341, 5.659, 15.396], [3.765, 5.605, 21.816], [3.924, 7.309, 19.637], [3.723, 8.599, 18.269], [5.374, 9.584, 20.035], [6.661, 0.848, 15.942], [9.001, 3.126, 23.583], [7.256, 3.076, 21.622], [2.012, 9.747, 22.092], [0.362, 5.0, 17.937], [0.26, 5.604, 21.815], [3.755, 3.685, 19.182], [5.964, 7.002, 19.596], [0.167, 0.873, 19.443], [9.172, 2.822, 16.414], [2.454, 5.896, 16.03], [8.62, 7.171, 19.419], [8.459, 1.155, 17.157], [1.356, 2.359, 18.916], [0.258, 8.329, 21.615], [7.266, 7.083, 23.207], [1.334, 6.241, 14.132], [7.267, 8.327, 21.617], [3.685, 5.655, 18.534], [6.426, 8.162, 14.796], [3.845, 4.643, 15.584], [7.491, 5.26, 17.531], [6.699, 2.601, 17.749], [4.986, 3.002, 14.95], [5.23, 2.003, 16.597], [0.492, 7.922, 14.663], [1.858, 6.21, 17.74], [8.654, 6.668, 15.809], [6.717, 8.417, 17.423], [6.906, 9.584, 15.731], [1.567, 1.671, 16.016], [5.826, 6.707, 12.888], [0.337, 3.884, 19.469], [9.802, 8.226, 15.937], [7.198, 0.241, 18.687], [0.511, 5.682, 12.361]]}, "structure_after_r2SCAN": {"cell_angstrom": [10.5, 10.5, 29.0], "elements": "O O O O O O Si Si Si O O O Si O Si Si Si Si O O O O O Si O O O Si O O Si O O O Si O O O Si O O Si O O O O O Si Si O Si O O O O O Si O O Si O Si O Si Si Si O O Si O O O O Hf Hf O Hf Hf O O Hf O O O Hf O O O O O O O Hf O Hf O O O O O Hf Hf O O O Hf Hf Hf O Hf O Hf O O O Hf O Hf O O O O O Hf O O O O O Hf O O Hf O Hf O O O Hf O O Hf Hf O O O Ga O O O Ga O Ga O O Ga Tl Tl Ga Ga O O", "tags": "110011000000110100011000011101011011011011000001000010111000010101010111122221121222212121222121212221222112111121121212212111122212111111112212111111111111111111", "positions_angstrom": [[2.718, 4.694, 13.68], [3.153, 5.449, 10.9], [2.245, 6.961, 6.155], [9.739, 0.756, 5.368], [0.678, 1.282, 11.229], [7.441, 10.035, 10.016], [4.377, 3.445, 6.936], [8.325, 4.834, 6.717], [2.793, 5.748, 7.083], [3.972, 4.904, 6.304], [1.731, 2.239, 9.006], [9.006, 8.667, 5.696], [5.236, 10.578, 12.23], [4.361, 9.33, 12.715], [6.05, 4.673, 8.944], [8.047, 0.194, 11.391], [5.438, 9.182, 6.773], [8.047, 7.608, 6.493], [8.058, 1.578, 7.139], [2.392, 3.081, 11.552], [3.627, 7.944, 10.637], [2.16, 9.079, 7.906], [0.265, 2.458, 6.945], [9.608, 6.411, 8.728], [4.755, 3.789, 8.497], [6.894, 3.888, 10.134], [2.842, 7.3, 13.087], [0.488, 10.2, 11.386], [3.973, 8.956, 6.097], [8.757, 4.282, 11.987], [6.451, 1.424, 7.017], [8.23, 1.776, 11.062], [4.705, 3.978, 12.286], [10.213, 9.863, 7.575], [10.024, 4.984, 11.264], [0.186, 3.8, 10.36], [1.187, 9.284, 5.498], [5.466, 6.035, 9.67], [5.311, 2.859, 13.277], [9.506, 5.06, 7.829], [9.37, 6.091, 10.264], [3.146, 4.382, 12.124], [5.422, 9.258, 8.416], [1.712, 4.614, 7.555], [3.032, 2.526, 6.823], [6.487, 8.022, 6.366], [5.645, 2.652, 6.305], [3.889, 6.5, 9.909], [9.346, 2.083, 6.279], [3.34, 6.514, 8.396], [2.411, 8.58, 6.37], [6.914, 4.845, 7.564], [6.852, 10.42, 12.495], [8.411, 7.38, 8.102], [0.455, 9.481, 9.974], [9.441, 10.051, 11.937], [1.257, 2.602, 10.519], [0.404, 7.352, 8.499], [8.251, 6.157, 5.78], [1.647, 2.975, 7.577], [6.047, 0.08, 6.213], [3.078, 8.513, 12.108], [5.942, 1.275, 8.55], [7.647, 3.246, 11.442], [10.173, 9.781, 5.954], [5.966, 10.408, 9.404], [8.738, 3.546, 5.795], [4.985, 0.212, 10.642], [0.667, 8.96, 8.519], [6.852, 2.946, 12.836], [1.782, 9.526, 12.095], [4.714, 1.382, 13.002], [3.693, 3.661, 16.963], [1.783, 4.749, 21.843], [8.78, 4.742, 21.849], [0.032, 0.607, 21.551], [0.037, 7.332, 22.944], [6.594, 2.281, 19.345], [5.493, 4.487, 19.685], [7.034, 5.858, 21.564], [10.262, 8.263, 19.149], [7.034, 0.608, 21.558], [5.286, 6.188, 23.375], [0.016, 3.329, 21.36], [3.533, 2.079, 22.944], [8.851, 4.747, 19.758], [1.782, 0.939, 23.361], [8.593, 9.962, 15.742], [5.28, 3.377, 23.328], [1.658, 10.353, 19.624], [1.792, 8.632, 23.307], [3.55, 8.581, 21.356], [0.028, 2.08, 22.943], [-0.006, 5.023, 14.841], [3.541, 7.334, 22.944], [8.717, 2.17, 19.059], [8.787, 8.629, 23.321], [10.124, 0.566, 17.427], [1.787, 6.192, 23.367], [1.775, 3.379, 23.31], [5.287, 9.994, 21.84], [7.156, 5.782, 19.183], [8.783, 0.934, 23.369], [3.536, 0.608, 21.549], [5.291, 8.63, 23.319], [6.961, 9.067, 19.079], [6.51, 6.983, 15.997], [5.286, 4.743, 21.852], [1.551, 7.332, 19.272], [3.565, 10.721, 18.691], [4.537, 2.015, 19.281], [9.25, 4.987, 16.226], [5.278, 0.934, 23.367], [9.027, 9.872, 19.717], [1.815, 4.66, 19.822], [7.031, 2.08, 22.951], [3.796, 0.935, 16.919], [8.782, 9.993, 21.842], [0.091, 8.01, 17.223], [8.79, 6.187, 23.373], [3.541, 3.33, 21.363], [5.185, 5.852, 15.198], [3.538, 5.856, 21.559], [3.712, 7.558, 19.398], [3.496, 8.836, 18.026], [5.152, 9.832, 19.783], [6.498, 1.032, 15.717], [8.774, 3.377, 23.327], [7.029, 3.327, 21.366], [1.785, 9.998, 21.836], [0.129, 5.249, 17.693], [0.033, 5.855, 21.558], [3.546, 3.933, 18.943], [5.751, 7.256, 19.341], [-0.056, 1.133, 19.214], [8.99, 3.024, 16.196], [2.306, 6.112, 15.857], [8.429, 7.435, 19.153], [8.262, 1.358, 16.914], [1.115, 2.617, 18.639], [0.031, 8.58, 21.358], [7.039, 7.334, 22.95], [1.247, 6.388, 13.985], [7.04, 8.578, 21.361], [3.473, 5.901, 18.324], [6.282, 8.349, 14.541], [3.7, 4.836, 15.394], [7.303, 5.498, 17.301], [6.514, 2.829, 17.506], [4.903, 3.191, 14.806], [5.064, 2.19, 16.39], [0.299, 8.051, 14.352], [1.628, 6.464, 17.516], [8.472, 6.859, 15.527], [6.545, 8.655, 17.171], [6.77, 9.784, 15.445], [1.273, 2.129, 15.808], [5.98, 6.799, 12.625], [0.113, 4.137, 19.213], [9.632, 8.413, 15.634], [6.977, 0.483, 18.446], [0.554, 5.697, 12.217]]}, "run_times": ["melt and quench of 2 cells with the learned potential PET-MAD, 64 runs (162 atoms): 3,101 to 7,456 s each on 4 vCPUs (AMD EPYC, Intel Xeon).", "r²SCAN relaxation, 126 runs (162 atoms): 112 to 1,014 s each on 16 vCPUs (AMD EPYC, Intel Xeon).", "HSE06 single point, 4 runs (162 atoms): 435 to 557 s each on 16 vCPUs (AMD EPYC)."]}